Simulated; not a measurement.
{"material": "A free film of antipolar orthorhombic (Pbca) ZrO2 with (211) faces, 5 layers of cations thick, at its crystal's own lattice, with 4 × (H2O taken up) on each face of the cell", "series": ["A free film of antipolar orthorhombic (Pbca) ZrO2 with (211) faces, 5 layers of cations thick, at its crystal's own lattice, with both faces ended alike. What changes is the ending.", "A free film of a compound in the phase antipolar orthorhombic (Pbca) with (211) faces, 5 layers of cations thick, at its crystal's own lattice, with 4 × (H2O taken up) on each face of the cell. What changes is the compound.", "A free film of antipolar orthorhombic (Pbca) ZrO2 with (211) faces, 5 layers of cations thick, at its crystal's own lattice, with n × (H2O taken up) on each face of the cell. What changes is the number n."], "method": "Plane-wave PAW DFT in VASP 6.6.1, with static nuclei and a 600 eV cutoff, on a neutral periodic film of Zr40O88H16 with 14 Å of vacuum and a dipole correction. It was cut from the crystal's r²SCAN+rVV10 structure (indexed on a cell of 10.068, 5.263 and 5.085 Å at 90.0°, 90.0° and 90.0°), with a face of 7.318 × 12.447 Å at 88.8°. Energies are on a 1×1 k-mesh that is shifted off Γ. Levels are on a 2×2 one with Γ, which can miss a band's edge, and so are HSE06's energies, as differences from r²SCAN+rVV10's. One-shot HSE06 is HSE06's energy and levels on r²SCAN+rVV10's orbitals, without self-consistency. There is no vibrational energy, substrate or electrode. The learned potential PET-MAD, with an electrostatic term of ours, relaxed 870 arrangements of a face on 1 cut of the crystal, with the inside held, and then 48 whole films. It also relaxed 7 starts made from the forms that like films take at another thickness or strain, in a smaller cell or in a like compound. With steps from PET-MAD, r²SCAN+rVV10 relaxed 5 structures, and this is the lowest that keeps the phase. The others ended +0.03, +0.05, +0.11 and +0.20 eV from it. No larger cell was searched, and no other phase unless this film or a like one fell into it. Every atom was free, with no symmetry. The other functionals' values are single points on that structure and on its crystal's. By our own marks, a film keeps its phase if at most a twentieth of its middle layers' bonds break, as few are new, and as vectors they lie within 0.35 Å of the crystal's on average. A bond that moves by over 1.2 Å counts as broken.", "known_errors": ["r²SCAN+rVV10's adsorption energies of water, with no vibrations, against 10 heats measured on oxides' powders: 39% off on average (our mark is 25%), and 10 are too large in size; the changes between them are 59% off (mark 50%), and 26 of 33 go the right way. This missed our marks.", "r²SCAN+rVV10's adsorption energies of water and ammonia, with no vibrations, against 6 from thermal desorption off single faces of TiO2 and MgO: 24% off on average (our mark is 25%), and 5 are too large in size; the changes between them are 40% off (mark 50%), and 6 of 6 go the right way. This met our marks.", "r²SCAN+rVV10's surface energies with water, against 7 measured on powders: 62% off on average (our mark is 25%), and 0 are too large in size; the changes between them are 92% off (mark 50%), and 13 of 17 go the right way. This missed our marks.", "The crystals' ionisation energies in HSE06, one-shot or self-consistent, against 9 from photoemission on oxides and GaN: 7% off on average (our mark is 10%), and 3 are too large in size; the changes between them are 71% off (mark 50%), and 24 of 27 go the right way. This missed our marks.", "A search with twice the effort, from another seed, found a lower form, by over 0.02 J/m², in 3 of 34 films with an ending or moved ions that keep their phase. The largest gain was 0.09 J/m², or 8% of their mean surface energy.", "The records give the forms so found, but a film with no such start may have missed as much.", "With hydrogen on the faces, the levels depend on which of several nearly tied arrangements is lowest. In 33 of our first 94 watered films with several forms, those within 0.1 eV of each other differed by over 0.5 eV in the vacuum's step, and by up to 1.9 eV, or 30% of an ionisation energy.", "In PBEsol, Quantum ESPRESSO's energies for each area differ from VASP's by 1.1% on average, in 82 of our bare films.", "On average over the 319 of our bare ZrO2 films that had both, one-shot HSE06 differs from self-consistent HSE06 by 0.2% in the energy for each area, +0.05 eV (+0.6%) in the ionisation energy and +0.12 eV (+2.4%) in the gap."], "thickness_at_the_crystal's_density_nm": 1.48, "r²SCAN+rVV10_phase": "Of the 106 bonds that its middle has as cut, it has broken 0, and it has made 0 new. As vectors they lie 0.03 Å from the crystal's. The coordination there is 6.8. So it keeps its phase.", "energies": {"about": "The film's energy over that of its crystal and the gases, for the area of its two faces, so it's their mean. The cell takes up 8 H2O, as free molecules at 0 K.", "surface_energy_J_per_m2": {"r²SCAN+rVV10": 0.429, "r²SCAN": 0.305, "PBEsol": 0.266, "LDA": 0.203, "one-shot HSE06": 0.347, "spread_as_percent_of_the_main_value": 53}, "the_compound's_usual_phase": "monoclinic (P2₁/c)", "the_film's_energy_over_that_phase's_crystal_and_the_gases_meV_per_cation": {"r²SCAN+rVV10": 142.9, "r²SCAN": 126.4, "PBEsol": 116.6, "LDA": 84.1, "one-shot HSE06": 153.1}, "its_own_crystal's_part_of_that_meV_per_cation": {"r²SCAN+rVV10": 21.0, "r²SCAN": 39.8, "PBEsol": 41.0, "LDA": 26.4, "one-shot HSE06": 54.5}, "coverage": "4.39 × (H2O taken up) per nm²", "energy_of_the_change_from_the_bare_film_eV": {"for": "each (H2O taken up)", "r²SCAN+rVV10": -1.5, "r²SCAN": -1.334, "PBEsol": -1.317, "LDA": -1.75, "one-shot HSE06": -1.136, "methods_agree_on_the_sign": "yes"}}, "r²SCAN+rVV10_stress": {"about": "The film's stress beyond its crystal's, as the mean of its two faces. It's positive where a face would shrink, and x is along the cell's first axis.", "surface_stress_N_per_m": {"xx": 2.28, "yy": 2.47, "xy": -0.28}}, "levels_eV": {"the_top's_vacuum_over_the_bottom's": {"r²SCAN+rVV10": 0.0, "r²SCAN": 0.0, "PBEsol": 0.0, "LDA": 0.0}, "about_the_edges": "Against the vacuum beside each face. The film's own edges are its last filled and first empty levels, wherever in the film they lie. The crystal's edges are those of the bulk, placed by the mean potential at the middle layers' cations, so they leave out surface states and confinement.", "the_film's_own_edges": {"r²SCAN+rVV10": {"top": {"ionisation_energy": 6.41, "electron_affinity": 1.99}, "bottom": {"ionisation_energy": 6.41, "electron_affinity": 1.99}, "gap": 4.42}, "one-shot HSE06": {"top": {"ionisation_energy": 7.17, "electron_affinity": 1.54}, "bottom": {"ionisation_energy": 7.18, "electron_affinity": 1.54}, "gap": 5.64}}, "the_crystal's_edges": {"r²SCAN+rVV10": {"top": {"ionisation_energy": 6.42, "electron_affinity": 2.08}, "bottom": {"ionisation_energy": 6.42, "electron_affinity": 2.08}, "gap": 4.34}, "one-shot HSE06": {"top": {"ionisation_energy": 7.16, "electron_affinity": 1.62}, "bottom": {"ionisation_energy": 7.17, "electron_affinity": 1.62}, "gap": 5.55}}, "change_in_the_crystal's_ionisation_energy_from_the_bare_film_as_the_faces'_mean": {"r²SCAN+rVV10": -1.0, "one-shot HSE06": -1.0, "methods_agree_on_the_sign": "yes"}}, "r²SCAN+rVV10_structure": {"about": "Coordinations are Hoppe's effective ones, with their weighted bond lengths. An anion's charge is Bader's, with its hydrogens'. A face's anions are those down to 1.2 Å under its outer layer of cations.", "space_group_within_0.05_A": "P-1", "its_cut_leaves_two_like_faces": true, "the_crystal": {"coordination": 6.8, "bond_A": 2.151, "bader_charge_e": 2.68, "anions": ["8 O on 3 cations at 2.12 Å, -1.34 e", "8 O on 4 cations at 2.19 Å, -1.35 e"]}, "layers_of_cations_from_the_top": {"coordination": [6.6, 6.8, 6.8, 6.8, 6.6], "bond_A": [2.157, 2.151, 2.15, 2.151, 2.157], "bader_charge_e": [2.67, 2.68, 2.68, 2.68, 2.67]}, "spacings_between_them_A": [2.962, 2.957, 2.957, 2.962], "their_changes_from_the_crystal's_percent": [0.1, 0.0, -0.1, 0.1], "each_face's_anions_and_any_foreign_ones_inside": {"top": ["8 O on 3 cations at 2.16 Å, -1.32 e", "4 O on 4 cations at 2.19 Å, -1.34 e", "1 OH on 1 cation at 2.09 Å, -0.68 e", "5 OH on 2 cations at 2.23 Å, -0.70 e", "1 OH2 on 1 cation at 2.32 Å, +0.01 e"], "bottom": ["8 O on 3 cations at 2.16 Å, -1.32 e", "4 O on 4 cations at 2.19 Å, -1.34 e", "1 OH on 1 cation at 2.09 Å, -0.68 e", "5 OH on 2 cations at 2.23 Å, -0.70 e", "1 OH2 on 1 cation at 2.32 Å, +0.01 e"]}, "cell_A": [[7.318, 0.0, 0.0], [0.251, 12.445, 0.0], [0.0, 0.0, 31.1]], "fractional_positions": {"H": "0.4012 0.8935 0.7753; 0.8597 0.3805 0.7702; 0.9971 0.6641 0.7606; 0.2429 0.4607 0.7559; 0.9621 0.4847 0.7553; 0.4882 0.0247 0.7454; 0.7658 0.9574 0.7452; 0.5549 0.5129 0.7400; 0.6241 0.2496 0.2601; 0.4133 0.8050 0.2548; 0.6911 0.7377 0.2546; 0.2172 0.2780 0.2446; 0.9360 0.3017 0.2442; 0.1819 0.0983 0.2394; 0.3195 0.3824 0.2299; 0.7781 0.8691 0.2247", "O": "0.9745 0.4042 0.7586; 0.5055 0.8944 0.7565; 0.9837 0.6076 0.7398; 0.3271 0.4888 0.7351; 0.4880 0.0957 0.7307; 0.8577 0.9894 0.7268; 0.6592 0.4879 0.7225; 0.7321 0.2635 0.7185; 0.2222 0.7581 0.7154; 0.2360 0.2803 0.7112; 0.7476 0.7792 0.7093; 0.2270 0.9600 0.6995; 0.4908 0.6679 0.6760; 0.0047 0.4944 0.6758; 0.9804 0.1611 0.6724; 0.6065 0.9615 0.6614; 0.4797 0.2004 0.6603; 0.9899 0.7012 0.6601; 0.3873 0.4571 0.6536; 0.7367 0.3607 0.6484; 0.9814 0.9171 0.6353; 0.3553 0.8224 0.6282; 0.1114 0.3141 0.6262; 0.2388 0.0855 0.6232; 0.7216 0.5831 0.6227; 0.7334 0.1153 0.6166; 0.2257 0.6096 0.6155; 0.7257 0.7791 0.6032; 0.4776 0.3288 0.5840; 0.9777 0.4986 0.5771; 0.4696 0.9939 0.5742; 0.4773 0.5289 0.5678; 0.9653 0.0227 0.5669; 0.0986 0.7872 0.5641; 0.8516 0.2864 0.5627; 0.2228 0.1885 0.5539; 0.4666 0.7461 0.5411; 0.8398 0.6487 0.5316; 0.5996 0.1459 0.5306; 0.7243 0.9115 0.5292; 0.2103 0.4080 0.5275; 0.2217 0.9415 0.5206; 0.7126 0.4373 0.5181; 0.2127 0.6062 0.5086; 0.9665 0.1561 0.4915; 0.4665 0.3250 0.4819; 0.9576 0.8209 0.4794; 0.9688 0.3543 0.4725; 0.4549 0.8509 0.4708; 0.5795 0.6165 0.4694; 0.3393 0.1137 0.4683; 0.7125 0.0162 0.4589; 0.9563 0.5739 0.4461; 0.3276 0.4760 0.4373; 0.0806 0.9751 0.4359; 0.2140 0.7396 0.4332; 0.7019 0.2333 0.4323; 0.7096 0.7685 0.4258; 0.2014 0.2637 0.4229; 0.7015 0.4334 0.4161; 0.4535 0.9831 0.3968; 0.9534 0.1526 0.3845; 0.4458 0.6471 0.3834; 0.4575 0.1791 0.3773; 0.9404 0.6769 0.3769; 0.0675 0.4482 0.3738; 0.8238 0.9399 0.3718; 0.1977 0.8451 0.3647; 0.4423 0.4017 0.3517; 0.7916 0.3053 0.3465; 0.1891 0.0609 0.3399; 0.6994 0.5620 0.3397; 0.5725 0.8009 0.3386; 0.1987 0.6013 0.3276; 0.1743 0.2679 0.3242; 0.6882 0.0944 0.3240; 0.9522 0.8022 0.3005; 0.4315 0.9831 0.2906; 0.9430 0.4821 0.2888; 0.9568 0.0042 0.2846; 0.4469 0.4989 0.2816; 0.5197 0.2744 0.2775; 0.3214 0.7729 0.2732; 0.6912 0.6667 0.2694; 0.8519 0.2735 0.2650; 0.1953 0.1548 0.2602; 0.6738 0.8680 0.2435; 0.2047 0.3585 0.2415", "Zr": "0.4934 0.3528 0.6953; 0.4679 0.8381 0.6940; 0.0037 0.8540 0.6936; 0.9673 0.3360 0.6892; 0.7684 0.6212 0.6886; 0.2587 0.1194 0.6883; 0.2164 0.6018 0.6872; 0.7147 0.1099 0.6865; 0.4886 0.6809 0.6015; 0.9937 0.1782 0.5991; 0.7370 0.9417 0.5980; 0.2430 0.4399 0.5968; 0.9596 0.6671 0.5932; 0.4629 0.1679 0.5916; 0.2104 0.9282 0.5903; 0.7070 0.4294 0.5903; 0.9802 0.5059 0.5056; 0.4841 0.0046 0.5042; 0.2314 0.7687 0.5012; 0.7337 0.2685 0.5004; 0.4455 0.4938 0.4996; 0.9480 0.9935 0.4988; 0.6951 0.7581 0.4958; 0.1989 0.2565 0.4944; 0.4721 0.3328 0.4097; 0.9687 0.8340 0.4097; 0.7164 0.5942 0.4085; 0.2195 0.0950 0.4068; 0.9361 0.3223 0.4032; 0.4422 0.8205 0.4020; 0.1856 0.5843 0.4009; 0.6905 0.0812 0.3985; 0.4644 0.6525 0.3135; 0.9626 0.1604 0.3129; 0.9205 0.6429 0.3118; 0.4105 0.1410 0.3114; 0.2117 0.4263 0.3109; 0.1753 0.9080 0.3064; 0.7110 0.9244 0.3060; 0.6856 0.4096 0.3047"}}, "run_times": ["a crystal's r²SCAN+rVV10 relaxation in VASP, with steps from PET-MAD, 2 runs (12 to 24 atoms): 274 to 554 s each on 16 vCPUs (AMD EPYC).", "a search of the faces with the learned potential PET-MAD, 5 runs (120 to 144 atoms): 592 to 1,407 s each on 16 vCPUs (AMD EPYC, Intel Xeon).", "a film's r²SCAN+rVV10 relaxation in VASP, with steps from PET-MAD, 7 runs (120 to 144 atoms): 1,038 to 2,133 s each on 32 vCPUs (AMD EPYC, Intel Xeon).", "relaxations with the learned potential PET-MAD, 4 runs (120 to 144 atoms): 70 to 134 s each on 8 vCPUs (AMD EPYC, Intel Xeon).", "a film's single points in VASP, in r²SCAN+rVV10, r²SCAN, PBEsol and the LDA, with Bader's charges by critic2, 2 runs (120 to 144 atoms): 2,726 to 3,896 s each on 32 vCPUs (Intel Xeon).", "a film's one-shot HSE06 single point in VASP, after one in r²SCAN+rVV10, 2 runs (120 to 144 atoms): 6,871 to 7,432 s each on 32 vCPUs (AMD EPYC, Intel Xeon).", "a crystal's single points in VASP, in r²SCAN+rVV10, r²SCAN, PBEsol and the LDA, with Bader's charges by critic2 (24 atoms): 391 s on 8 vCPUs (AMD EPYC).", "a crystal's one-shot HSE06 single point in VASP, after one in r²SCAN+rVV10, 2 runs (24 atoms): 330 to 955 s each on 16 vCPUs (AMD EPYC).", "a crystal's single points in VASP, in r²SCAN+rVV10, r²SCAN, PBEsol and the LDA, with Bader's charges by critic2, 2 runs (12 to 24 atoms): 179 to 523 s each on 16 vCPUs (AMD EPYC).", "a crystal's one-shot HSE06 single point in VASP, after one in r²SCAN+rVV10 (12 atoms): 197 s on 8 vCPUs (AMD EPYC).", "a molecule's r²SCAN+rVV10 relaxation in VASP, and its single points in the other functionals (3 atoms): 457 s on 16 vCPUs (AMD EPYC)."]}